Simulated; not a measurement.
{"formula": "YZnAsO", "space_group": "P4/nmm", "property": "point defect", "of": {"defect": "F on O's site"}, "method": {"name": "r²SCAN supercell at one k-point, searched from several starting structures in PBEsol, corrected for its size, and set against HSE06's band edges", "program": "VASP 6.6.1, with our DFT code for the band edges and the permittivity, and pydefect 0.10.1 for the correction", "known_error": "Twenty donors' levels were 0.15 eV from measured ones on average, but the seven deeper than 0.1 eV were 0.4 off and the worst 1.4; formation energies were 0.5 eV off for Schottky and Frenkel pairs, nearly all in halides, and a like calculation of neutral oxygen vacancies was 0.8 eV off."}, "notes": ["Charges from +1 to −1 were calculated, in a supercell of 64 atoms whose images lie 11.1 Å apart. There, at one mean-value k-point, away from Γ, VASP relaxed eleven defect structures with PBEsol, and then, with r²SCAN, the best at each charge that the defect held. A relaxation stops, often at its first step in the second functional, once it is predicted to gain under 4 meV more in the first or 8 meV in the second, and that gain is counted. One that runs out of steps may have up to 50 meV left. The size correction (after Kumagai and Oba) uses a static permittivity of 18 to 29 by axis.", "Aligned by the mean electrostatic potential, HSE06's valence-band top lies 0.22 eV below r²SCAN's, and its conduction-band bottom 0.03 eV below r²SCAN's, whose gap is 1.60 eV with the supercell's settings. Unless it is said below, a deep level stays put while those edges move, so its depth changes by that edge's shift.", "The remaining notes are on the crystal's structure and ground state.", "The gap in r²SCAN is typically 20 to 30% too narrow, by our tests."], "caution": "Some of these results are doubtful; see the notes after them.", "values": {"host_band_gap_eV": 1.79, "stable_charges": [1, -1], "further_charges_may_be_stable": true, "transition_levels": [{"charges": "+1/-1", "above_valence_band_eV": 1.78, "below_conduction_band_eV": 0.02}], "formation_energy_with_fermi_level_at_valence_band_top_eV": {"+1": -0.33, "-1": 3.23}, "formation_energy_with_fermi_level_in_mid_gap_eV": 0.57, "growth_for_these_energies": {"favours_the_defect": "most", "chemical_potentials_from_elements_at_0_K_eV": {"F": -5.05, "O": -4.51}, "in_equilibrium_with": ["elemental Zn", "solid YZn₃As₃ (structure by analogy)", "solid YAs from the Materials Project", "solid YOF from the Materials Project"]}}, "structure": {"origin_choice": 2, "cell": {"a": 3.938, "c": 8.88}, "sites": [["Y", "2c", 0.25, 0.25, 0.3783], ["Zn", "2a", 0.75, 0.25, 0], ["As", "2c", 0.25, 0.25, 0.8197], ["O", "2b", 0.75, 0.25, 0.5]], "relaxed_in": "r²SCAN", "starting_structure": "a calculated one from the Materials Project"}, "ground_state": {"method": "r²SCAN", "program": "our DFT code", "energy_above_hull_meV_per_atom": 0, "magnetic_order": "none"}, "notes_on_the_results": {"notes": ["The level (+1/−1) takes more than one electron at once, but there the charge 0 lies 0.01 eV higher by a hydrogen-like estimate, so near that a negative U isn't shown.", "At a charge of +1, it has 4 Y at 2.38 Å and 4 O at 2.74 Å, where O had 4 Y at 2.25 Å and 4 O at 2.78 Å. At a charge of −1, it has 4 Y at 2.32 to 2.44 Å and 4 O at 2.70 to 2.78 Å, where O had 4 Y at 2.25 Å and 4 O at 2.78 Å.", "At a charge of −1 the extra electrons spread widely from each of the search's usual starting structures that settled in PBEsol, whose conduction band lies too low. So four distorted starting structures were relaxed again at a k-point where that band lies 0.26 eV higher. The lowest structure that kept those electrons localised was relaxed in r²SCAN at the usual k-point, and kept them there too.", "F₂ and O₂ are taken as no richer than at 1000 K and 1 bar, and all else is at 0 K. With the Fermi level less than 0.33 eV above the valence-band top its energy is below zero, so it would form until it had pushed the Fermi level back.", "The level (+1/−1) lies so near the conduction-band bottom that the charge −1 may not be stable. Only the nearest neighbours are listed, so longer bonds may be left out."]}, "run_times": {"this_property": ["Our DFT code, r²SCAN single point (8 atoms, 64 k-points): 6 s on 4 vCPUs (AMD EPYC).", "Our DFT code, HSE06 single point with band energies (8 atoms, 64 k-points, bands at 1 k-point): 26 s on 16 vCPUs (AMD EPYC).", "Our DFT code, r²SCAN single point with band energies (8 atoms, 128 k-points, bands at 4 k-points): 5 s on 4 vCPUs (AMD EPYC).", "Our DFT code, r²SCAN DFPT Γ-point phonons, permittivity and Born charges with their ground state (8 atoms, 100 k-points, 500-point k-mesh for the density and further k-points of its own for the field's response): 59 s on 16 vCPUs (AMD EPYC).", "pydefect, finite-size charge corrections, 11 runs: 2 to 4 s each on 4 vCPUs, summing to 28 s.", "Its runs, timed or not, include those on the perfect crystal, and any on an element, but not those behind its hull of competing phases."]}}